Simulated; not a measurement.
{"formula": "FrKAu2", "space_group": "Amm2", "property": "electric field gradients and quadrupole couplings", "method": {"name": "r²SCAN", "program": "dft", "known_error": "These runs use's own PAW data, which differ from the ground state's."}, "notes": ["The gradients are for atoms at rest. Vzz is the tensor's principal value of largest size. A coupling is the size of eQVzz/h, for the isotope's tabulated quadrupole moment Q (Stone, IAEA, INDC(NDS)-0833, 2021). A site's number counts its element's sites in the structure's order.", "Spin–orbit coupling is left out, which can move the gradients at and beside Au. In our tests it moved some heavy elements' by next to nothing, and Bi's in Bi₂Se₃ by over half.", "We haven't compared a gradient at Fr with measurement, so the known error doesn't cover it.", "The remaining notes are on the crystal's structure and ground state.", "Nearly all the compounds of Fr from which the hull is built are copies of like elements' compounds, so a missing competing phase is likelier than usual.", "In an intermetallic compound, boride, carbide or silicide of a transition metal, the gap in r²SCAN can be too wide as well as too narrow.", "With spin–orbit coupling a gap in r²SCAN is usually too narrow, so it needn't be nearer the real one than the gap without."], "values": {"sites": {"Fr": {"Vzz_1e21_V_per_m2": 6.05, "asymmetry": 0.41}, "K": {"Vzz_1e21_V_per_m2": -1.31, "asymmetry": 0.63, "isotope": "39K", "quadrupole_coupling_size_MHz": 1.91, "highest_NQR_line_MHz": 1.01}, "Au1": {"Vzz_1e21_V_per_m2": 18.8, "asymmetry": 0.76, "Vzz_axis": "along b", "isotope": "197Au", "quadrupole_coupling_size_MHz": 249, "highest_NQR_line_MHz": 136}, "Au2": {"Vzz_1e21_V_per_m2": 19.3, "asymmetry": 0.52, "Vzz_axis": "along b", "isotope": "197Au", "quadrupole_coupling_size_MHz": 256, "highest_NQR_line_MHz": 134}}}, "structure": {"cell": {"a": 4.892, "b": 4.809, "c": 12.781}, "sites": [["Fr", "2a", 0, 0, 0], ["K", "2b", 0.5, 0, 0.2791], ["Au", "2a", 0, 0, 0.7152], ["Au", "2b", 0.5, 0, 0.5959]], "relaxed_in": "r²SCAN", "starting_structure": "a guess, made by putting other elements into another crystal's structure, with its cell estimated from like compounds, by learned potentials and a fit to DFT's volumes"}, "ground_state": {"method": "r²SCAN", "program": "dft", "energy_above_hull_meV_per_atom": 31, "magnetic_order": "none"}, "notes_on_the_results": {"notes": ["By Löwdin's projections in the DFT code, Au1's d orbitals hold 9.91 electrons, and dxy + dx²−y² − (dxz + dyz)/2 − dz² is −0.01, with z along the axis of Vzz; Au2's d orbitals hold 9.91 electrons, and dxy + dx²−y² − (dxz + dyz)/2 − dz² is −0.01, with z along the axis of Vzz. These counts move charge from anions to cations, so they compare only between sites with like neighbours, and to about 0.03 electron. A positive imbalance makes Vzz more positive, but uneven p orbitals, which aren't counted, often outweigh it.", "The gradient at Au1 and Au2 is less sure than the known error says. Those of linear gold(I) were 11 to 38% too small, and those of square-planar gold(III) up to 1.9 mm/s off, most of all where the measured one is near zero."]}, "run_times": {"this_property": ["r²SCAN single point with electric field gradients (4 atoms, 270 k-points): 21 s on 4 vCPUs (Intel Xeon).", "r²SCAN single point (4 atoms, 270 k-points): 28 s on 4 vCPUs (Intel Xeon).", "Together these used 3.3 vCPU-minutes."]}}